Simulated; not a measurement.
{"formula": "Y6P2Te3S", "space_group": "C2/m", "property": "band gap", "method": {"name": "HSE06, without phonons or spin–orbit coupling, but for the values that name the coupling", "program": "dft", "known_error": "In our tests HSE06 closed several narrow gaps, of up to 0.3 eV, and an optical one of 0.75 eV. A zero can also be false where the real crystal has a lower symmetry."}, "notes": ["The calculation keeps the crystal's symmetry, so it could miss a gap that needs orbitals or charges to order, or atoms to pair."], "structure": {"cell": {"a": 18.321, "b": 4.094, "c": 8.439, "beta": 105.83}, "sites": [["Y", "4i", 0.1589, 0, 0.608], ["Y", "4i", 0.1758, 0, 0.0608], ["Y", "4i", 0.4895, 0, 0.2711], ["P", "4i", 0.3334, 0, 0.1676], ["Te", "2a", 0, 0, 0], ["Te", "4i", 0.3345, 0, 0.6661], ["S", "2c", 0, 0, 0.5]], "relaxed_in": "r²SCAN+rVV10", "starting_structure": "a calculated one from the Alexandria database"}, "values": {"band_gap_eV": 0.0, "band_gap_with_spin_orbit_eV": 0.0}, "ground_state": {"method": "r²SCAN+rVV10", "program": "dft", "energy_above_hull_meV_per_atom": 18, "band_gap_eV": 0.0, "band_gap_with_spin_orbit_eV": 0.0, "magnetic_order": "none"}, "notes_on_the_results": {"notes": ["When HSE06 is made self-consistent with spin–orbit coupling, there is still no gap."]}, "run_times": {"this_property": ["HSE06 single point with band energies (12 atoms, 80 k-points, bands at 11 k-points): 27 s on 32 vCPUs (AMD EPYC).", "r²SCAN+SOC single point with band energies (12 atoms, 96 k-points, with a search for the band edges over many further k-points): 50 s on 16 vCPUs (AMD EPYC).", "HSE06+SOC single point with band energies (12 atoms, 80 k-points, bands at 4 k-points): 3.6 min on 32 vCPUs (AMD EPYC).", "r²SCAN single point (12 atoms, 36 k-points): 8 s on 4 vCPUs (AMD EPYC).", "r²SCAN single point (12 atoms, 288 k-points): 14 s on 16 vCPUs (AMD EPYC).", "r²SCAN single point with band energies (12 atoms, 160 k-points, bands at 225 k-points): 18 s on 16 vCPUs (AMD EPYC).", "Together these used 2.6 vCPU-hours."]}}